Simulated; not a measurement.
{"formula": "NaVF4", "space_group": "P2_1/c", "property": "effective masses", "method": {"name": "r²SCAN+U without spin–orbit coupling or phonons, as the bare bands' conductivity masses, averaged over each edge's carriers at 300 K", "program": "The DFT code and BoltzTraP2 26.3.1"}, "notes": ["A carrier's mass is the harmonic mean over directions.", "The distance to the next band is the least at one k-point, among the states within 0.1 eV of the edge.", "The moments are held in their order, which a real crystal may have lost at 300 K. Another order, even of nearly the same energy, can halve or double a heavy mass.", "Values are capped at 50 mₑ. A heavier mass is only rough, and the interpolation's noise can make it far too light.", "These masses can depend strongly on the U, and with the same U two codes differed by a quarter in one of our tests. Real carriers in such a crystal may hop as small polarons, which are left out.", "Coordinates of k are in the reciprocal axes of the conventional cell.", "The remaining notes are on the crystal's structure and ground state.", "In our tests on five chlorides and bromides, the gap in r²SCAN with a U was up to 1.5 eV too narrow. We have tested no fluoride, whose gap may be several eV too narrow.", "r²SCAN+U can choose the wrong magnetic order, or give one to a crystal that really has none."], "caution": "Some of these results are doubtful; see the notes after them.", "values": {"electron_mass_mₑ": 15, "electron_masses_by_direction_mₑ": {"along b": 5.2, "at 2° from a": "over 50", "at 2° from the normal to the ab plane": "over 50"}, "electron_density_of_states_mass_mₑ": 16, "effective_density_of_conduction_states_at_300_K_per_cm3": 1.6e+21, "conduction_bottom_at": "zone-boundary point k = (0.5, 0, 0)", "distance_to_the_next_conduction_band_of_its_spin_eV": 0.18, "hole_mass_mₑ": "over 50", "hole_masses_by_direction_mₑ": {"at 2° from c": "over 50", "along b": "over 50", "at 2° from the normal to the bc plane": "over 50"}, "hole_density_of_states_mass_mₑ": 31, "effective_density_of_valence_states_at_300_K_per_cm3": 4.4e+21, "valence_top_at": "zone-boundary point k = (0, 0, 0.5)", "distance_to_the_next_valence_band_of_its_spin_eV": 0.0}, "structure": {"cell": {"a": 7.833, "b": 5.286, "c": 7.55, "beta": 100.89}, "sites": [["Na", "4e", 0.1418, 0.2162, 0.3837], ["V", "4e", 0.3281, 0.7421, 0.1978], ["F", "4e", 0.1251, 0.5457, 0.1888], ["F", "4e", 0.1935, 0.0247, 0.1178], ["F", "4e", 0.3271, 0.6275, 0.9464], ["F", "4e", 0.4569, 0.0665, 0.7967]], "relaxed_in": "r²SCAN+U (U = 1 eV on V)", "starting_structure": "a calculated one from the Materials Project"}, "ground_state": {"method": "r²SCAN+U", "program": "dft", "energy_above_hull_meV_per_atom": 0, "magnetic_order": "antiferromagnetic"}, "notes_on_the_results": {"notes": ["The conduction band comes within 0.02 eV of its bottom at the zone-boundary point k = (0, 0, 0.5) too.", "Electrons, whose edge lies at the zone-boundary point k = (0.5, 0, 0): 5.16 mₑ along b, 2400 at 2° from a and over 6000 at 2° from the normal to the ab plane, with a harmonic mean of 15.4. Their band comes within 0.02 eV of that edge at the zone-boundary point k = (0, 0, 0.5), where the gap counts as direct. Their density-of-states mass, with all bands and valleys, is 16.1 mₑ. At the edge's own wavevector, the next band of its spin lies 0.34 eV higher. Among the states within 0.1 eV of the edge, that vertical distance falls to about 0.18 eV.", "Holes, whose edge lies at the zone-boundary point k = (0, 0, 0.5): 50 mₑ at 2° from c, 82 along b and 320 at 2° from the normal to the bc plane, with a harmonic mean of 85. Their density-of-states mass, with all bands and valleys, is 31.4 mₑ. At the edge's own wavevector, the next band of its spin lies 0.03 eV lower. Among the states within 0.1 eV of the edge, that vertical distance falls to zero.", "HSE06 puts a band edge in another valley, so the masses may differ from these.", "The gap of these bands, 1.66 eV, is well under HSE06's, 3.44, but HSE06 can overstate the gaps of such compounds, so either may be the nearer."], "on_the_method": {"known_error": "We have no test on magnets or on bands as narrow as its electrons' and holes', whose masses depend strongly on the functional and the U, and whose real carriers often hop as small polarons."}}, "run_times": {"this_property": ["r²SCAN+U single point with band energies, 5 runs (24 atoms, 120 k-points, spin-polarised): from 95 s (bands at 1 k-point) to 5.4 min (bands at 320 k-points) on 16 vCPUs, summing to 16 min.", "BoltzTraP2, band interpolation and Boltzmann transport (24 atoms, 12 bands, 130 irreducible k-points): 6 s on 4 vCPUs (AMD EPYC).", "Together these used 4.2 vCPU-hours."]}}